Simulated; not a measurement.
{"formula": "MoTe3", "space_group": "P2_1/c", "property": "one free layer's structure and bands, and the energy to peel it off the crystal", "method": {"name": "r²SCAN+rVV10, with HSE06 for the gap that is marked so", "program": "dft", "known_error": "Layers with moments or a Hubbard U are all but untested against measurement, and in our tests of r²SCAN+rVV10 on others its exfoliation energies lay within the wide scatter of measurements for three crystals and 35% under the one measurement for a fourth, the gaps of 11 monolayers were on average a fifth narrower than tunnelling spectra give on a substrate (which itself narrows them), and the ionisation energies of three dichalcogenides were within 0.15 eV of the usual values on a substrate, so that with the narrow gaps their affinities came out 0.4 to 0.6 eV too large, while wide-gap BN's ionisation energy was 1.5 eV too small. Those tests were all without HSE06."}, "notes": ["X lies along the layer's a, and Y along its b.", "The layer's other figures leave out spin–orbit coupling.", "The free layer keeps the order of spins that it has within the crystal, and no other was tried.", "The shortest contact between the crystal's layers is Te–Te.", "The layer was relaxed with about 14 Å of vacuum between its images, keeping its symmetry, and wasn't tested for distortions or unstable vibrations. Its cell is converged to about 0.3% by its stress, with any steps made between relaxations in fixed cells.", "The space group and the ground state are the bulk crystal's, as are the sizes of the errors in the later notes, though their warnings about the method hold for the layer too.", "The remaining notes are on the crystal's structure and ground state.", "r²SCAN+rVV10 can choose the wrong magnetic order, or give one to a crystal that really has none."], "caution": "Some of these results are doubtful; see the notes after them.", "structure": {"free_layer": {"layer_group_in_its_standard_setting": "pman", "cell": {"a": 10.855, "b": 11.273, "gamma": 90.0}, "columns": ["element", "x", "y", "height_Å", "moment_within_its_sphere_μB"], "atoms": [["Mo", 0.2421, 0.5, -0.224, -0.76], ["Mo", 0.2579, 0.0, -0.224, 0.76], ["Mo", 0.0, 0.3624, 0.0, 0.0], ["Mo", 0.0, 0.6376, 0.0, 0.0], ["Mo", 0.5, 0.1376, 0.0, 0.0], ["Mo", 0.5, 0.8624, 0.0, 0.0], ["Mo", 0.7421, 0.0, 0.224, -0.76], ["Mo", 0.7579, 0.5, 0.224, 0.76], ["Te", 0.1606, 0.3432, -2.07, 0.04], ["Te", 0.1606, 0.6568, -2.07, 0.04], ["Te", 0.3394, 0.1568, -2.07, -0.04], ["Te", 0.3394, 0.8432, -2.07, -0.04], ["Te", 0.0607, 0.0, -2.0, -0.05], ["Te", 0.4393, 0.5, -2.0, 0.05], ["Te", 0.6005, 0.0, -1.932, 0.02], ["Te", 0.8995, 0.5, -1.932, -0.02], ["Te", 0.622, 0.3282, -1.319, -0.02], ["Te", 0.622, 0.6718, -1.319, -0.02], ["Te", 0.878, 0.1718, -1.319, 0.02], ["Te", 0.878, 0.8282, -1.319, 0.02], ["Te", 0.122, 0.1718, 1.319, -0.02], ["Te", 0.122, 0.8282, 1.319, -0.02], ["Te", 0.378, 0.3282, 1.319, 0.02], ["Te", 0.378, 0.6718, 1.319, 0.02], ["Te", 0.1005, 0.5, 1.932, 0.02], ["Te", 0.3995, 0.0, 1.932, -0.02], ["Te", 0.5607, 0.5, 2.0, -0.05], ["Te", 0.9393, 0.0, 2.0, 0.05], ["Te", 0.6606, 0.1568, 2.07, 0.04], ["Te", 0.6606, 0.8432, 2.07, 0.04], ["Te", 0.8394, 0.3432, 2.07, -0.04], ["Te", 0.8394, 0.6568, 2.07, -0.04]], "relaxed_in": "r²SCAN+rVV10"}, "bulk_crystal": {"cell": {"a": 8.119, "b": 10.866, "c": 11.326, "beta": 117.22}, "sites": [["Mo", "4e", 0.0003, -0.0003, 0.1377], ["Mo", "4e", 0.0293, 0.743, 0.5097], ["Te", "4e", 0.1841, 0.1223, 0.3875], ["Te", "4e", 0.1831, 0.1213, 0.7317], ["Te", "4e", 0.2668, 0.0996, 0.088], ["Te", "4e", 0.2753, 0.5609, 0.0887], ["Te", "4e", 0.2843, 0.6613, 0.4382], ["Te", "4e", 0.2848, 0.6628, 0.7501]], "relaxed_in": "r²SCAN+rVV10", "starting_structure": "a guess, made by putting other elements into another crystal's structure, and relaxing or resizing it with learned potentials"}}, "values": {"exfoliation_energy_meV_per_Å2": 22.0, "exfoliation_energy_meV_per_atom": 85, "layer_band_gap_eV": 0.22, "layer_gap_is_direct": null, "layer_least_direct_gap_eV": 0.23, "layer_least_direct_gap_at": "Γ", "layer_band_gap_hse06_eV": 0.56, "layer_band_gap_with_spin_orbit_eV": 0.18, "layer_ionisation_energy_eV": 4.9, "layer_electron_affinity_eV": 4.68, "layer_magnetic_order": "antiferromagnetic", "layer_thickness_between_outermost_nuclei_Å": 4.14, "layer_strain_when_freed_percent": {"least": -0.5, "greatest": -0.1}, "layer_spacing_in_the_crystal_Å": 7.22, "shortest_contact_between_layers_Å": 3.85}, "ground_state": {"method": "r²SCAN+rVV10", "program": "dft", "energy_above_hull_meV_per_atom": 58, "magnetic_order": "antiferromagnetic"}, "notes_on_the_results": {"notes": ["The layer's gap comes out indirect, with its valence top at a point 0.3 of the way from Γ to X and its conduction bottom at Γ, but by under 0.1 eV, too little for the method to settle.", "In HSE06, by the DFT code, at the same positions and without spin–orbit coupling, the layer's gap is 0.56 eV. The crystal's gap in HSE06 is 0.48 eV.", "In the DFT code's r²SCAN+rVV10, the layer's gap is 0.18 eV with spin–orbit coupling and 0.22 eV without. The gaps alone don't show whether it has inverted the bands. The edges weren't searched for, so the gap with it may be narrower. The run with the coupling was started with the spins along the layer's normal.", "The remaining notes are on the crystal's structure and ground state.", "The ground state's band edges weren't searched for again with spin–orbit coupling, so its gap with that may be too wide.", "Calculated moments can open a gap as narrow as this crystal's in one that is really a metal, as r²SCAN's do in TaSe₂, though a real gap may also be wider."]}, "run_times": {"this_property": ["r²SCAN+rVV10 single point, 12 runs (32 atoms, spin-polarised): from 25 s (9 k-points, cell with vacuum) to 1.8 min (45 k-points) on 16 vCPUs, summing to 11 min.", "r²SCAN+rVV10 relaxation in a fixed cell, 4 runs (32 atoms, 9 k-points, spin-polarised, cell with vacuum): from 50 s (5 steps) to 62 s (6 steps) on 16 vCPUs (AMD EPYC), summing to 3.6 min.", "r²SCAN+rVV10 single point with band energies, 5 runs (32 atoms, spin-polarised, cell with vacuum): from 60 s (8 k-points, bands at 15 k-points) to 4.2 min (9 k-points, bands at 74 k-points) on 16 vCPUs, summing to 15 min.", "HSE06 single point with band energies, 6 runs (32 atoms, spin-polarised): from 3.2 min (4 k-points, bands at 2 k-points, cell with vacuum) to 8.6 min (8 k-points, bands at 1 k-point) on 32 vCPUs, summing to 32 min.", "PBEsol+U single point, 13 runs (32 atoms, spin-polarised): from 35 s (4 k-points) to 1.8 min (2 k-points, cell with vacuum) on 4 vCPUs, summing to 12 min.", "PBEsol+U search for the lowest filling of the orbitals (32 atoms, 2 k-points, spin-polarised, cell with vacuum, light settings): 4.5 min on 16 vCPUs (AMD EPYC).", "PBEsol+U search for the lowest filling of the orbitals (32 atoms, 4 k-points, spin-polarised, light settings): 7.1 min on 4 vCPUs (AMD EPYC).", "r²SCAN+rVV10+SOC single point with band energies (32 atoms, 8 k-points, bands at 15 k-points, cell with vacuum): 3.4 min on 16 vCPUs (AMD EPYC).", "Together these used 29 vCPU-hours."]}}